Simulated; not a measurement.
{"formula": "CsRbSe5", "space_group": "Cm", "property": "effective masses", "method": {"name": "r²SCAN+rVV10 without spin–orbit coupling or phonons, as the bare bands' conductivity masses, averaged over each edge's carriers at 300 K", "program": "The DFT code and BoltzTraP2 26.3.1", "known_error": "In our tests against HSE06 with spin–orbit coupling, r²SCAN's mean masses were 8% off for the electrons of 12 semiconductors and 13% off for the holes of nine, which were mostly too light."}, "notes": ["A carrier's mass is the harmonic mean over directions.", "The distance to the next band is the least at one k-point, among the states within 0.1 eV of the edge.", "Coordinates of k are in the reciprocal axes of the conventional cell.", "The remaining notes are on the crystal's structure and ground state.", "The gap in r²SCAN+rVV10 is typically 20 to 30% too narrow, by our tests."], "values": {"electron_mass_mₑ": 0.61, "electron_masses_by_direction_mₑ": {"at 8° from the normal to the bc plane": 0.28, "at 8° from c": 0.93, "along b": 3.6}, "electron_density_of_states_mass_mₑ": 1.0, "effective_density_of_conduction_states_at_300_K_per_cm3": 2.6e+19, "conduction_bottom_at": "zone-boundary point k = (1, 0, −0.5)", "distance_to_the_next_conduction_band_eV": 0.6, "hole_mass_mₑ": 0.6, "hole_masses_by_direction_mₑ": {"along b": 0.39, "at 9° from c": 0.54, "at 9° from the normal to the bc plane": 1.7}, "hole_density_of_states_mass_mₑ": 0.76, "effective_density_of_valence_states_at_300_K_per_cm3": 1.7e+19, "valence_top_at": "Γ", "distance_to_the_next_valence_band_eV": 0.68}, "structure": {"cell": {"a": 11.301, "b": 8.588, "c": 5.172, "beta": 116.88}, "sites": [["Cs", "2a", 0, 0, 0], ["Rb", "2a", 0.3642, 0, 0.7259], ["Se", "2a", 0.6806, 0, 0.367], ["Se", "4b", 0.1037, 0.2788, 0.6216], ["Se", "4b", 0.2623, 0.2754, 0.1132]], "relaxed_in": "r²SCAN+rVV10", "starting_structure": "a calculated one from the Open Quantum Materials Database"}, "ground_state": {"method": "r²SCAN+rVV10", "program": "dft", "energy_above_hull_meV_per_atom": 13, "magnetic_order": "none"}, "run_times": {"this_property": ["r²SCAN+rVV10 single point with band energies (7 atoms, 45 k-points, bands at 78 k-points): 41 s on 4 vCPUs (Intel Xeon).", "r²SCAN+rVV10 single point with band energies, 4 runs (7 atoms, 45 k-points): from 12 s to 30 s (both of those: bands at 320 k-points) on 16 vCPUs, summing to 75 s.", "BoltzTraP2, band interpolation and Boltzmann transport (7 atoms, 4 bands, 597 irreducible k-points): 7 s on 4 vCPUs (AMD EPYC).", "Together these used 23 vCPU-minutes."]}}